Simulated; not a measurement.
{"formula": "Li2UV2S6", "space_group": "C2/m", "property": "refractive index and optical absorption", "method": {"name": "r²SCAN by independent particles, moved to HSE06's gap, without excitons, local fields, phonons or spin–orbit coupling", "program": "dft", "known_error": "We have no test on magnets, and in our tests on 54 other crystals with direct gaps over 1.2 eV, it missed the refractive index measured below the gap by 3% on average."}, "notes": ["Spin–orbit coupling, which is left out, splits a partly filled f shell, and may change the gap and this spectrum markedly.", "HSE06 can open a false gap in a magnetic chalcogenide, pnictide or intermetallic compound of V, Cr, Fe, Co or Ni that is really a metal, or make a real gap far too wide: in one of our tests three times the measured one.", "The onsets share the error of HSE06's gap. We have no test on such magnets, and in our tests on four magnetic dioxides of actinides HSE06 missed the measured gap by 0.3 eV on average.", "The remaining notes are on the crystal's structure and ground state.", "A partly filled 5f shell has several states in r²SCAN, and a calculation can end in one that is up to 0.1 eV per atom above the lowest, with another gap and another ranking of the magnetic orders.", "The ground state's moments on uranium are the spins alone, without the orbital moments that spin–orbit coupling brings. The real moments on uranium, and their order, may be quite different, or they may vanish.", "r²SCAN puts the filled 5f levels of uranium too high and the empty ones too low, so the real gap may be much wider than r²SCAN's.", "r²SCAN can choose the wrong magnetic order, or give one to a crystal that really has none."], "caution": "Some of these results are doubtful; see the notes after them.", "values": {"refractive_index_at_long_wavelengths": 3.04, "electronic_permittivity": 9.44, "refractive_index_at_589_nm": 3.28, "refractive_index_at_589_nm_by_polarisation": {"along b": 2.7, "nearly perpendicular to the ab plane": 2.72, "at 6° from a": 4.42}, "birefringence_at_long_wavelengths": 1.162, "birefringence_at_589_nm": 1.723, "abbe_number": null, "onset_of_direct_absorption_at_1_per_μm_eV": 1.13, "onset_above_band_gap_eV": 0.12, "onset_of_direct_absorption_at_10_per_μm_eV": 1.16, "direct_absorption_at_589_nm_per_μm": 18, "efficiency_of_an_ideal_solar_cell_0.5_μm_thick_by_direct_absorption_percent": 28.5}, "structure": {"cell": {"a": 6.277, "b": 10.758, "c": 6.489, "beta": 108.05}, "sites": [["Li", "4g", 0, 0.173, 0], ["U", "2c", 0, 0, 0.5], ["V", "4h", 0, 0.3446, 0.5], ["S", "4i", 0.2723, 0, 0.2577], ["S", "8j", 0.2554, 0.3205, 0.2727]], "relaxed_in": "r²SCAN", "starting_structure": "a calculated one from the Alexandria database"}, "ground_state": {"method": "r²SCAN", "program": "dft", "energy_above_hull_meV_per_atom": 0, "magnetic_order": "antiferromagnetic", "kind_of_order_is_decided_in_this_method": false}, "notes_on_the_results": {"notes": ["Every transition is moved up by 0.64 eV, which makes the least direct gap 1.13 eV, as in HSE06. The band gap in HSE06 is 1.01 eV, and without phonons nothing is absorbed between the two.", "The transition across r²SCAN's least direct gap is weak: its Kane energy 2|p|²/m is 0.12 eV, as a mean over polarisations. No transition at that point up to 3.0 eV higher has a mean Kane energy of 1 eV. But absorption is strong just above that gap, so the transition across the least direct gap doesn't describe the edge.", "Some polarisation reaches 1 per μm at 1.13 eV, and at 1.71 eV all of them do, a spread of 0.58 eV. The first polarisation lies along b and the last at 9° from c, 90° apart.", "Up to 8 eV, the mean ε₂, smoothed by 0.1 eV, has peaks of 7.1 at 1.2 eV, 5.8 at 2.2 eV, 7.8 at 4.0 eV and 8.4 at 5.1 eV.", "Light of 589 nm lies above the direct gap, so the index there is the real part of a complex one, which we haven't tested and which can change fast with the wavelength. The mean index doesn't rise from 656 nm to 486, where it is 3.01 and 2.23, so it has no Abbe number.", "The mean indices, the absorption, its onsets and the efficiency are from n and k averaged over the three principal polarisations, whose permittivities are the eigenvalues of the complex tensor. The electronic permittivity is the mean of those eigenvalues in the static limit, and so needn't be the mean index squared. At 589 nm the three polarisations have indices of 2.70, 2.72 and 4.42, and coefficients 4πk/λ of 16, 3.5 and 36 per μm. The onsets that are given for single polarisations are for linear ones, which needn't be these. Where the polarisations differ much, a real film or powder can be far from their mean, depending on its grains' size and orientation.", "Sunlight (AM1.5G) offers 47.9 mA/cm² above the band gap of 1.01 eV, of which a film 500 nm thick on a mirror, with no reflection at its front, absorbs 43.4 by direct transitions. With only the radiative loss of a perfect absorber with that gap, a film's efficiency would be 28.5%. That is as uncertain as the absorption near the edge.", "The shift exceeds the gap that it corrects, so the strength of the absorption near the edge is uncertain. Where that absorption is strong, the index is uncertain too, even at long wavelengths. In a magnet one shift for all transitions is crude, and those within an ion's own shell, which colour many such crystals, are missing. With uranium, spin–orbit coupling could lower the edge by anything from almost nothing to about 1.2 eV, and no value from this spectrum is corrected for that. If p, d or f levels of uranium form a band edge, spin–orbit coupling mixes them, which can brighten a weak or forbidden transition, though not one that parity forbids, and can shrink the spread between polarisations. r²SCAN misplaces the f levels of uranium, so the transitions from or to them are unreliable.", "The remaining notes are on the crystal's structure and ground state.", "The magnetic order is undecided, since the lowest states are too close to rank with confidence.", "The gap depends on the order: in r²SCAN and on the same k-points, another state, with a net moment of 6.0 μB per formula unit, has a gap that is 0.11 eV narrower."]}, "run_times": {"this_property": ["HSE06 single point with band energies, 2 runs (22 atoms, 24 k-points, bands at 4 k-points, spin-polarised): 10 to 14 min each on 16 vCPUs (Intel Xeon).", "PBEsol+U single point, 7 runs (22 atoms, 9 k-points, spin-polarised): 21 to 89 s each on 4 vCPUs (Intel Xeon), summing to 4.2 min.", "PBEsol+U search for the lowest filling of the orbitals (22 atoms, 9 k-points, spin-polarised, light settings): 3.6 min on 4 vCPUs (Intel Xeon).", "r²SCAN single point with independent-particle optics, 2 runs (22 atoms, 96 k-points, spin-polarised): 47 s (1 k-point for the optics, 71 empty bands) and 13 min (126 empty bands, k·p interpolation between the k-points) on 16 vCPUs.", "Together these used 11 vCPU-hours."]}}